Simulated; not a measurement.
{"property": "XPS core-level shifts at a defect", "host": "wurtzite ZnO", "formula": "ZnO", "space_group": "P6_3mc", "defect": "vanadium (V, which isn't a vacancy) on a site of Zn", "symbol": "V_Zn(+3)", "charge": 3, "series": ["Core-level shifts of the host's atoms around a guest on a site of Zn in wurtzite ZnO"], "method": "Every value is calculated by DFT, and not measured, in the plane-wave PAW program VASP 6.6.1. The cell has 140 sites, on a lattice from r²SCAN in our DFT code, with one mean-value k-point, a cutoff of 410 eV, a finer grid for the density than usual and the PAW files O, V_sv and Zn. The start is the lowest state of this charge in an earlier search of many sites, shapes and spins, in r²SCAN and HSE06. Its relaxation is in the meta-GGA r²SCAN, as a closed shell. That state's bonds, charges and core levels are used to choose at most three atoms, within 5.5 Å of the defect. On that structure, r²SCAN, the screened hybrid HSE06 and the GGA PBEsol give each one's binding energy as the difference of two total energies (ΔSCF), without and with a whole core hole. Its electron leaves the cell, the valence electrons relax, and the atoms and the other core electrons are held. The hole has no spin, and there is no spin–orbit coupling. Such an energy holds a constant of the PAW file, so only its shift is given, from a reference in the same supercell. Our own code aligns each cell with the perfect one by its far atoms' core levels, and takes out the potential of a charged defect's images, as Kumagai and Oba's point charges (Phys. Rev. B 89, 195205) in the crystal's calculated static permittivity. Bader charges are from critic2, with the smooth valence density summed in the whole density's basins, so they can differ from all-electron ones. The warm-ups start from neutral atoms' density, which in a charged cell draws a harmless warning from VASP's mixer (BRMIX).", "definitions": "A positive shift is to a higher binding energy. It's that between two peaks of one sample, with one Fermi level, in the limit of few defects. A defect that moves the Fermi level also moves all the peaks together, which isn't counted. A charged defect's own potential is counted, with no screening by free carriers or by a nearby defect of the other sign. The initial-state part is from the Kohn–Sham core level in the ground state, and the screening part is the rest, which is negative where the electrons screen the hole better than at the reference. The final state is the one that an SCF with a closed shell reached, and there are no satellites, widths or intensities. Few atoms lie beside a dilute defect, so a shift doesn't show that its peak could be seen. A small v is a vacancy.", "lab_check": "This method missed its lab check, whose mark was a mean miss of 25%. On 36 shifts of a host's atom with one or two known bonds changed, r²SCAN's mean miss was 0.63 eV, or 56% of the measured shifts' mean size (59% in HSE06 and 52% in PBEsol). Of the 34 that were measured at 0.3 eV or more, it gave 33 the right sign and 1 almost no shift, but it gave the smaller shift of Si–H in silicon the wrong sign. All are lines of O, C, Si, Ge or As, so no metal's line was checked, and none was measured at a lone defect in a bulk crystal. They are of the same bond at a surface, at an interface or in a film, where its strain, screening and charge differ. Our shift was too large in 13 of the 14 where our defect was charged (mostly O–H), and too small in 15 of the 22 where it was neutral. On 6 shifts between two forms of a guest, mostly in heavily doped or implanted samples, r²SCAN's mean miss was 2.55 eV (89%), with every sign right. Most of that miss is from two shifts in SiO₂ between forms of opposite charge, which it made about 2.5 times too large.", "known_error": "In our tests in r²SCAN, a cell about twice as large moved 35 shifts at 16 charged defects by a mean 0.02 eV (1.5% of their mean size) and at most 0.08, and 12 shifts at 6 neutral ones by a mean 0.04 eV (6%) and at most 0.15, at a deep defect in silicon. A cutoff of 600 eV with harder PAW files for the light elements moved 20 shifts by a mean 0.01 eV (0.7%). Like atoms' core levels in the perfect cells differ by up to 0.04 eV, and mostly by under 0.01, so a shift of under 0.1 eV means little. Searching 47 defects again, with three times the random moves, found a state that was over 0.1 eV lower at 5 of their 154 stable charges (3%), all in oxides.", "notes": ["V's own line isn't given, as this defect is the reference for V's other forms in this crystal."], "lines": [{"line": "O 1s", "atom": "O4", "which": "the O whose bonds the defect changes most, or one of several such, which is on or near a site of its own, 1.7 Å from the nearest part of the defect", "neighbours_in_r²SCAN": "1 V at 1.74 Å and 3 Zn at 2.19 Å", "Bader_charge_in_r²SCAN_e": -1.11, "against": "the line of O in the perfect crystal", "note": "With the hole the lowest empty level lies only 0.16 eV in r²SCAN and 0.17 eV in PBEsol above the highest filled one, at this k-point, and the far atoms feel only part of the charge that they do of a hole in the perfect crystal (59% in r²SCAN and 74% in PBEsol). So some charge may have fallen towards that hole, or another final state may lie close by, and this shift is less sure.", "shift_eV": {"r²SCAN": 2.43, "HSE06": 2.69, "PBEsol": 2.23}, "agreement_between_methods": "The three methods agree on the sign. They span 0.46 eV, or 19% of their mean size.", "parts_in_r²SCAN_eV": {"initial_state": 2.85, "screening": -0.42}, "alignment_and_images_included_in_r²SCAN_eV": 1.13, "reference_sites_in_r²SCAN": [{"neighbours": "4 Zn at 1.97 to 1.98 Å", "Bader_charge_e": -1.27}]}, {"line": "Zn 2p", "atom": "Zn14", "which": "the Zn whose bonds the defect changes most, or one of several such, which is on or near a site of its own, 3.3 Å from the nearest part of the defect", "neighbours_in_r²SCAN": "4 O at 1.92 to 2.23 Å", "Bader_charge_in_r²SCAN_e": 1.28, "against": "the line of Zn in the perfect crystal", "shift_eV": {"r²SCAN": 1.51, "HSE06": 1.57, "PBEsol": 1.43}, "agreement_between_methods": "The three methods agree on the sign. They span 0.14 eV, or 9% of their mean size.", "parts_in_r²SCAN_eV": {"initial_state": 1.59, "screening": -0.08}, "alignment_and_images_included_in_r²SCAN_eV": 1.08, "reference_sites_in_r²SCAN": [{"neighbours": "4 O at 1.97 to 1.98 Å", "Bader_charge_e": 1.27}]}], "structure_in_r²SCAN": {"shape": "One V lies on a 4-fold site of Zn, with 4 O at 1.74 Å.", "largest_force_eV_per_Å": 0.03, "nearest_and_most_shifted_atoms": {"columns": "atom, x, y and z (Å from the defect's middle), Bader charge (e), and initial-state shift (eV; O 1s and Zn 2p) from its own site in the perfect crystal, or for one of the defect's own atoms from its reference", "rows": ["V1 0.000 0.000 0.000 +2.20 –", "O2 0.000 -1.652 -0.549 -1.11 +2.81", "O3 -1.430 0.828 -0.548 -1.11 +2.81", "O4 0.001 0.001 1.742 -1.11 +2.85", "O5 1.432 0.827 -0.551 -1.11 +2.81", "O6 0.000 0.005 -3.205 -1.27 +1.33", "Zn7 -1.714 0.997 2.666 +1.28 +1.62", "Zn8 0.000 -1.983 2.667 +1.28 +1.61", "Zn9 1.720 0.998 2.667 +1.28 +1.62", "Zn10 1.619 2.923 0.034 +1.28 +1.60", "Zn11 1.639 0.948 -2.754 +1.28 +1.58", "Zn12 -1.637 0.948 -2.756 +1.28 +1.59", "Zn13 1.721 -2.867 0.032 +1.28 +1.59", "Zn14 0.000 -1.887 -2.762 +1.28 +1.59", "Zn15 -1.725 -2.866 0.031 +1.28 +1.60", "Zn16 -1.620 2.928 0.037 +1.28 +1.60", "Zn17 -3.347 -0.059 0.040 +1.28 +1.61"]}, "primitive_cell_Å": ["3.2354 0.0000 0.0000", "-1.6177 2.8020 0.0000", "0.0000 0.0000 5.2115"], "supercell_matrix": [[2, 4, -1], [1, -3, -1], [-4, -3, -1]], "nearest_image_Å": 12.4}, "run_times": ["r²SCAN relaxation in VASP, with core levels and a triplet's single point (140 atoms): 1,520 s on 16 vCPUs (AMD EPYC).", "r²SCAN relaxation of the perfect cell in VASP, with core levels (140 atoms): 606 s on 16 vCPUs (AMD EPYC).", "r²SCAN single point in VASP, and its Bader charges in critic2, 2 runs (140 atoms): 414 to 525 s each on 16 vCPUs (AMD EPYC).", "r²SCAN single points without a core hole and with each, in VASP, from a semilocal warm-up, 3 runs (140 atoms): 648 to 930 s each on 16 vCPUs (AMD EPYC).", "HSE06 single point without a core hole, in VASP, from a semilocal warm-up, 2 runs (140 atoms): 999 to 1,480 s each on 16 vCPUs (Intel Xeon).", "HSE06 single point with a core hole, in VASP, from a semilocal warm-up, 4 runs (140 atoms): 1,057 to 1,996 s each on 16 vCPUs (AMD EPYC, Intel Xeon).", "PBEsol single points without a core hole and with each, in VASP, from a semilocal warm-up, 3 runs (140 atoms): 512 to 616 s each on 16 vCPUs (AMD EPYC).", "PBEsol single point without a core hole, in VASP, from a semilocal warm-up (140 atoms): 241 s on 16 vCPUs (AMD EPYC)."]}